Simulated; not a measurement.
{"material": "amorphous SiO₂/largely crystalline HfO₂ with an oxide layer of Ba, at 10.9×10¹⁴ cations/cm²", "family": "thinner and thicker dipole layers between amorphous silica and largely crystalline hafnia", "design": {"dopant": "Ba", "codopant": null, "share": 50, "cations": 12}, "added_cations_1e14_per_cm2": {"Ba": 10.88}, "method": "Learned potentials made this structure. NEP89 quenched the two films, and PET-MAD relaxed them, and then, with every mass set to 25 u, melted the middle of the stack at 5000 K, held it at 3200 K for 4.5 ps, cooled it to 1400 K in 9 ps and then to 100 K, and relaxed it. r²SCAN at 500 eV (PAW, Γ point, dipole correction) then relaxed it for up to 12 steps, towards 0.12 eV/Å. Atoms tagged 0 stayed where the potentials put them, and those tagged 2 moved as one body. The undoped stacks' and crystalline oxides' values were calculated beforehand in the DFT code, with the same PAW files. A threshold shift is the vacuum step of a blank, which is the same stack with a layer of HfO₂, less this stack's. The blank's layer has as many cations as this one. What HSE06 adds to the blank is taken from a blank with eight. No cell was tested for whether bonds still join the silica to the hafnia.", "check_against_measurements": "At this dose the method failed its check. With La, Al and Y, mean shifts from the blank were 0.37 V off, where predicting no shift gives 0.29, though the three came out in the measured order. From the stack with no layer, which wasn't the check's zero, they were 0.20 V off. The measured values were interpolated or scaled from other doses, and the other elements and quantities are unchecked at this one. No measured shift was compared for Ba.", "limits": "There is no silicon channel, gate metal or fixed charge, and the layer was put at the interface by hand. The potentials have no explicit long-range electrostatics. PET-MAD's energies favour large dipoles more than r²SCAN's do, so it probably exaggerates differences between layers. The slab's free faces can set its gap. The melt's height is fixed by an assumed volume for each oxide, which the added thickness mostly repeats.", "note": "This is one small glass. Its step scatters from glass to glass by 0.6 to 1.2 V, depending on the layer, so only the mean of many is a prediction. A state's shares are as the DFT code divides it among the atoms, and another division would give other shares.", "zero_of_the_shifts": "The blank only adds HfO₂ to HfO₂, which should shift nothing, yet its vacuum step lies 0.41 ± 0.05 V from that of the stack with no layer, for an unknown cause. So the zero of these shifts is unsure by about that much, and those from the blank were mostly more negative than the measured ones.", "threshold_shift_of_all_cells_V": {"mean": -1.905, "standard_error": 0.092, "cells": 128, "mean_from_the_stack_with_no_layer": -1.495}, "r2SCAN": {"vacuum_step_hafnia_less_silica_eV": -0.534, "slab_gap_eV": 3.029, "highest_filled_state_shares": {"O": 0.87, "Si": 0.0, "Hf": 0.01, "Ba": 0.12}, "lowest_empty_state_shares": {"O": 0.64, "Si": 0.21, "Hf": 0.01, "Ba": 0.13}, "threshold_shift_V": -1.326, "largest_force_left_eV_per_angstrom": 0.116, "dopants": {"Ba": {"effective_coordination_number": 5.0, "oxygen_bond_angstrom": 2.654, "share_of_its_oxygens_on_Si": 0.38, "share_of_its_oxygens_on_Hf": 0.53}}, "Si_O_Si_bridges": 45, "oxygens_on_one_Si": 6, "O_O_bonds": 0}, "structure_from_the_learned_potentials": {"cell_angstrom": [10.5, 10.5, 31.0], "elements": "O Si O O O O Si O O O Si O O Si O O Si Si Si O O Si O O O Si Si O Si O O O Si O O Si Si O O Si O Si O Si O O O O Si Si O O Si O O Si O O Si O O O O O O O Si O O O Si O O O Hf O O O O O Hf O O Hf O O Hf O O O Hf O O O Hf O O O Hf O Hf O O O O O O O O O O O Hf O O Hf Hf Hf O O Hf O O Hf Hf Hf Hf Hf Hf Hf O O O Hf Hf Hf O O O O O O Hf O Ba O O O Ba O O Ba Ba Ba O Ba Ba Ba O O O O Ba Ba O O Ba Ba", "tags": "010010001011001101110100101100110100100110001000000100100001011101101111112212221112112212212112212111222112122222112122222121222111111121111212111111111111111111111111", "positions_angstrom": [[7.891, 5.193, 6.309], [9.36, 1.802, 10.34], [6.822, 0.282, 8.038], [1.609, 0.13, 7.989], [1.779, 1.988, 10.213], [0.536, 1.276, 5.867], [8.693, 3.921, 6.973], [8.406, 7.182, 8.01], [3.49, 9.268, 11.797], [0.491, 7.145, 7.902], [8.816, 4.669, 10.058], [7.823, 1.766, 9.864], [2.058, 3.404, 5.359], [9.74, 7.282, 8.949], [9.674, 6.091, 10.131], [7.1, 8.856, 9.825], [4.563, 2.6, 8.247], [2.375, 8.141, 11.526], [2.402, 7.508, 14.538], [7.31, 4.847, 10.53], [5.439, 8.671, 7.742], [9.942, 9.392, 11.12], [3.94, 5.146, 5.22], [1.858, 6.798, 5.629], [2.561, 4.795, 9.652], [4.308, 0.776, 5.919], [5.962, 5.642, 11.053], [0.933, 8.982, 11.607], [6.03, 9.64, 8.892], [7.02, 7.79, 5.836], [6.139, 9.539, 12.172], [4.519, 1.078, 12.33], [7.302, 1.797, 8.305], [9.85, 8.746, 9.634], [4.41, 7.724, 5.474], [0.564, 7.515, 6.306], [7.153, 8.541, 11.406], [9.622, 7.086, 5.678], [4.414, 2.258, 5.17], [2.762, 3.363, 10.512], [9.76, 0.535, 11.314], [1.221, 1.483, 8.791], [6.127, 2.892, 8.345], [3.434, 6.524, 5.956], [5.365, 4.885, 12.283], [3.928, 3.719, 7.293], [5.436, 10.142, 5.561], [4.317, 1.161, 7.51], [8.194, 6.815, 6.43], [3.628, 3.622, 5.704], [8.135, 2.38, 7.021], [2.323, 7.19, 12.839], [0.884, 2.815, 6.288], [3.536, 6.479, 7.566], [10.116, 1.439, 8.971], [1.424, 10.497, 6.367], [8.848, 4.271, 8.534], [2.868, 0.084, 5.631], [5.616, 8.594, 6.125], [9.554, 3.387, 10.87], [0.703, 9.109, 6.048], [6.658, 7.035, 11.649], [1.315, 6.458, 15.13], [4.96, 10.276, 9.92], [10.112, 3.799, 6.2], [4.091, 2.748, 9.78], [3.412, 6.138, 9.216], [1.507, 2.741, 7.804], [4.944, 6.014, 9.813], [8.691, 8.738, 11.952], [4.775, 10.247, 11.551], [2.662, 7.349, 10.121], [3.402, 3.244, 21.415], [6.496, 8.575, 21.814], [10.088, 0.644, 24.301], [8.341, 10.028, 24.014], [8.725, 9.16, 20.76], [6.589, 9.706, 25.825], [8.339, 7.304, 23.822], [8.336, 2.055, 23.814], [9.322, 3.122, 15.42], [3.146, 4.03, 18.331], [5.537, 4.232, 15.527], [4.838, 8.559, 25.403], [10.102, 6.58, 22.082], [10.278, 10.156, 18.143], [1.337, 8.56, 25.406], [1.337, 4.782, 24.016], [3.057, 0.782, 22.164], [4.837, 10.029, 24.011], [8.337, 3.306, 25.4], [6.261, 3.146, 21.261], [8.338, 4.78, 24.014], [4.846, 5.784, 20.232], [8.24, 7.46, 21.698], [3.089, 2.013, 25.77], [3.092, 7.264, 25.779], [2.075, 9.06, 14.902], [6.588, 5.893, 24.305], [1.113, 3.812, 20.593], [10.119, 10.433, 20.054], [3.136, 8.547, 21.808], [4.836, 4.781, 24.015], [6.584, 7.265, 25.773], [6.587, 2.014, 25.768], [6.612, 6.076, 22.211], [7.93, 6.588, 19.954], [4.834, 7.306, 23.819], [2.937, 9.711, 18.269], [4.836, 2.055, 23.814], [10.084, 2.012, 25.773], [1.337, 10.03, 24.013], [3.087, 0.644, 24.299], [1.334, 7.308, 23.824], [3.03, 6.028, 22.147], [8.185, 2.194, 21.645], [8.339, 8.558, 25.405], [2.947, 4.784, 20.11], [3.086, 9.706, 25.826], [1.334, 2.057, 23.816], [4.836, 3.306, 25.4], [10.089, 9.705, 25.829], [10.085, 7.263, 25.782], [1.464, 7.319, 21.614], [10.087, 5.896, 24.308], [1.521, 2.218, 21.641], [1.336, 3.308, 25.402], [6.59, 0.642, 24.298], [3.086, 5.896, 24.307], [6.642, 9.978, 20.271], [0.492, 2.703, 14.476], [6.896, 4.578, 18.513], [4.851, 0.704, 20.117], [6.801, 4.894, 20.41], [4.82, 7.355, 21.629], [4.82, 1.886, 21.74], [6.587, 4.454, 25.828], [8.61, 3.972, 20.978], [6.621, 0.807, 22.185], [1.523, 1.002, 20.055], [10.112, 1.247, 21.975], [10.087, 4.453, 25.83], [3.149, 9.9, 20.23], [3.086, 4.454, 25.83], [1.247, 8.085, 17.644], [6.746, 8.262, 15.859], [10.07, 3.312, 17.209], [3.607, 1.634, 15.68], [9.907, 4.933, 19.048], [1.719, 6.403, 19.794], [8.764, 4.67, 14.381], [4.45, 9.718, 15.998], [2.138, 1.073, 13.44], [5.986, 7.155, 17.968], [2.526, 3.574, 12.058], [6.538, 6.262, 14.395], [0.473, 5.016, 13.013], [3.152, 4.427, 15.664], [3.869, 7.129, 15.125], [1.026, 8.976, 20.475], [8.226, 1.066, 20.013], [4.839, 8.612, 19.981], [6.061, 2.738, 13.534], [5.918, 2.634, 17.376], [7.825, 1.797, 15.442], [6.821, 9.663, 18.383], [1.708, 1.76, 17.514], [8.375, 9.968, 16.376]]}, "structure_after_r2SCAN": {"cell_angstrom": [10.5, 10.5, 31.0], "elements": "O Si O O O O Si O O O Si O O Si O O Si Si Si O O Si O O O Si Si O Si O O O Si O O Si Si O O Si O Si O Si O O O O Si Si O O Si O O Si O O Si O O O O O O O Si O O O Si O O O Hf O O O O O Hf O O Hf O O Hf O O O Hf O O O Hf O O O Hf O Hf O O O O O O O O O O O Hf O O Hf Hf Hf O O Hf O O Hf Hf Hf Hf Hf Hf Hf O O O Hf Hf Hf O O O O O O Hf O Ba O O O Ba O O Ba Ba Ba O Ba Ba Ba O O O O Ba Ba O O Ba Ba", "tags": "010010001011001101110100101100110100100110001000000100100001011101101111112212221112112212212112212111222112122222112122222121222111111121111212111111111111111111111111", "positions_angstrom": [[7.891, 5.193, 6.309], [9.356, 1.816, 10.334], [6.822, 0.282, 8.038], [1.609, 0.13, 7.989], [1.781, 1.994, 10.208], [0.536, 1.276, 5.867], [8.693, 3.921, 6.973], [8.406, 7.182, 8.01], [3.57, 9.119, 11.781], [0.491, 7.145, 7.902], [8.808, 4.681, 10.052], [7.822, 1.771, 9.859], [2.058, 3.404, 5.359], [9.74, 7.282, 8.949], [9.681, 6.097, 10.124], [7.119, 8.879, 9.815], [4.563, 2.6, 8.247], [2.363, 8.113, 11.467], [2.305, 7.536, 14.416], [7.306, 4.877, 10.507], [5.439, 8.671, 7.742], [9.954, 9.404, 11.09], [3.94, 5.146, 5.22], [1.858, 6.798, 5.629], [2.579, 4.787, 9.64], [4.308, 0.776, 5.919], [5.951, 5.67, 11.012], [0.972, 9.042, 11.527], [6.03, 9.64, 8.892], [7.02, 7.79, 5.836], [6.167, 9.594, 12.143], [4.394, 1.03, 12.244], [7.302, 1.797, 8.305], [9.842, 8.756, 9.608], [4.41, 7.724, 5.474], [0.564, 7.515, 6.306], [7.165, 8.564, 11.398], [9.622, 7.086, 5.678], [4.414, 2.258, 5.17], [2.775, 3.366, 10.515], [9.753, 0.543, 11.299], [1.221, 1.483, 8.791], [6.127, 2.892, 8.345], [3.434, 6.524, 5.956], [5.311, 4.907, 12.21], [3.928, 3.719, 7.293], [5.436, 10.142, 5.561], [4.317, 1.161, 7.51], [8.194, 6.815, 6.43], [3.628, 3.622, 5.704], [8.135, 2.38, 7.021], [2.228, 7.133, 12.742], [0.884, 2.815, 6.288], [3.536, 6.479, 7.566], [10.116, 1.448, 8.965], [1.424, 10.497, 6.367], [8.848, 4.271, 8.534], [2.868, 0.084, 5.631], [5.616, 8.594, 6.125], [9.545, 3.397, 10.856], [0.703, 9.109, 6.048], [6.648, 7.063, 11.614], [1.21, 6.518, 15.048], [4.931, 10.252, 9.89], [10.112, 3.799, 6.2], [4.093, 2.74, 9.775], [3.413, 6.138, 9.203], [1.507, 2.741, 7.804], [4.955, 6.052, 9.763], [8.712, 8.74, 11.932], [4.756, 10.202, 11.518], [2.622, 7.344, 10.05], [3.418, 3.321, 21.162], [6.516, 8.646, 21.51], [10.115, 0.722, 23.962], [8.368, 10.106, 23.675], [8.735, 9.239, 20.44], [6.616, 9.784, 25.486], [8.366, 7.383, 23.483], [8.363, 2.133, 23.475], [9.189, 3.163, 15.281], [3.256, 3.982, 18.11], [5.423, 4.318, 15.48], [4.865, 8.637, 25.064], [10.125, 6.645, 21.739], [10.282, 10.252, 17.826], [1.364, 8.639, 25.067], [1.364, 4.86, 23.677], [3.091, 0.838, 21.82], [4.864, 10.107, 23.672], [8.364, 3.384, 25.061], [6.26, 3.134, 20.677], [8.366, 4.858, 23.675], [4.877, 5.848, 19.9], [8.264, 7.537, 21.368], [3.116, 2.092, 25.431], [3.12, 7.343, 25.44], [1.98, 9.101, 14.686], [6.615, 5.972, 23.966], [1.142, 3.863, 20.268], [10.126, 10.511, 19.738], [3.157, 8.607, 21.47], [4.863, 4.859, 23.676], [6.612, 7.344, 25.434], [6.614, 2.092, 25.429], [6.638, 6.136, 21.873], [7.94, 6.69, 19.621], [4.861, 7.384, 23.48], [2.956, 9.773, 17.954], [4.863, 2.133, 23.475], [10.111, 2.09, 25.434], [1.364, 10.108, 23.674], [3.114, 0.722, 23.96], [1.362, 7.386, 23.485], [3.058, 6.094, 21.814], [8.201, 2.257, 21.295], [8.366, 8.636, 25.066], [2.979, 4.83, 19.836], [3.114, 9.785, 25.487], [1.361, 2.135, 23.477], [4.863, 3.384, 25.061], [10.116, 9.783, 25.49], [10.112, 7.341, 25.443], [1.484, 7.384, 21.277], [10.114, 5.974, 23.969], [1.547, 2.274, 21.314], [1.363, 3.386, 25.063], [6.617, 0.721, 23.959], [3.114, 5.974, 23.968], [6.659, 10.033, 19.953], [0.238, 2.636, 14.222], [7.023, 4.68, 18.179], [4.858, 0.764, 19.779], [6.826, 4.967, 20.075], [4.846, 7.42, 21.301], [4.841, 1.955, 21.399], [6.614, 4.532, 25.489], [8.61, 4.07, 20.729], [6.639, 0.895, 21.849], [1.549, 1.053, 19.731], [10.127, 1.319, 21.632], [10.114, 4.531, 25.491], [3.165, 9.964, 19.913], [3.113, 4.532, 25.491], [1.215, 8.143, 17.402], [6.664, 8.367, 15.534], [10.125, 3.364, 16.973], [3.556, 1.721, 15.309], [9.922, 5.027, 18.779], [1.766, 6.452, 19.467], [8.724, 4.768, 14.289], [4.45, 9.781, 15.699], [1.994, 1.07, 13.269], [5.962, 7.209, 17.67], [2.532, 3.578, 12.056], [6.506, 6.237, 14.298], [0.389, 5.022, 12.948], [3.062, 4.484, 15.535], [3.769, 7.182, 15.018], [1.025, 9.029, 20.144], [8.264, 1.145, 19.664], [4.875, 8.676, 19.665], [5.771, 2.722, 13.551], [5.826, 2.684, 17.341], [7.654, 1.883, 15.341], [6.842, 9.727, 18.073], [1.666, 1.729, 17.198], [8.35, 10.016, 16.05]]}, "run_times": ["melt and quench of 2 cells with the learned potential PET-MAD, 64 runs (168 atoms): 2,013 to 5,289 s each on 4 vCPUs (AMD EPYC, Intel Xeon).", "r²SCAN relaxation, 127 runs (168 atoms): 137 to 1,746 s each on 16 vCPUs (AMD EPYC, Intel Xeon).", "HSE06 single point, 4 runs (168 atoms): 495 to 1,125 s each on 16 vCPUs (AMD EPYC, Intel Xeon).", "r²SCAN relaxation (168 atoms): 643 s on 16 vCPUs (AMD EPYC)."]}